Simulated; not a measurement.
{"formula": "ScPt2In", "space_group": "Cmcm", "property": "electric field gradients and quadrupole couplings", "method": {"name": "r²SCAN", "program": "dft", "known_error": "These runs use's own PAW data, which differ from the ground state's."}, "notes": ["The gradients are for atoms at rest. Vzz is the tensor's principal value of largest size. A coupling is the size of eQVzz/h, for the isotope's tabulated quadrupole moment Q (Stone, IAEA, INDC(NDS)-0833, 2021).", "Spin–orbit coupling is left out, which can move the gradients at and beside Pt and In. In our tests it moved some heavy elements' by next to nothing, and Bi's in Bi₂Se₃ by over half.", "We haven't compared a gradient at Pt with measurement, so the known error doesn't cover it."], "caution": "Some of these results are doubtful; see the notes after them.", "values": {"sites": {"Sc": {"Vzz_1e21_V_per_m2": 2.74, "asymmetry": 0.14, "isotope": "45Sc", "quadrupole_coupling_size_MHz": 14.6, "highest_NQR_line_MHz": 3.11}, "Pt": {"Vzz_1e21_V_per_m2": 21.1, "asymmetry": 0.96, "Vzz_axis": "along a"}, "In": {"Vzz_1e21_V_per_m2": -8.68, "asymmetry": 0.96, "isotope": "115In", "quadrupole_coupling_size_MHz": 162, "highest_NQR_line_MHz": 24.9}}}, "structure": {"cell": {"a": 3.358, "b": 12.62, "c": 7.02}, "sites": [["Sc", "4c", 0, 0.0255, 0.25], ["Pt", "8f", 0, 0.3909, 0.0455], ["In", "4c", 0, 0.7528, 0.25]], "relaxed_in": "r²SCAN", "starting_structure": "a calculated one from the Alexandria database"}, "ground_state": {"method": "r²SCAN", "program": "dft", "energy_above_hull_meV_per_atom": 33, "magnetic_order": "none"}, "notes_on_the_results": {"notes": ["By Löwdin's projections in the DFT code, Pt's d orbitals hold 9.10 electrons, and dxy + dx²−y² − (dxz + dyz)/2 − dz² is −0.04, with z along the axis of Vzz. These counts move charge from anions to cations, so they compare only between sites with like neighbours, and to about 0.03 electron. A positive imbalance makes Vzz more positive, but uneven p orbitals, which aren't counted, often outweigh it.", "The gradient at Pt is what is left of large parts that cancel.", "At Sc and In, a coarser mesh of k-points may change the gradient by up to a quarter, or by 0.04 × 10²¹ V/m² where it is small.", "Where the asymmetry is near 1, Vzz's sign and axis say little.", "The remaining notes are on the crystal's structure and ground state.", "The crystal lies 33 meV per atom above another structure of this formula, one from our own calculations in space group Pmma.", "Another structure of this formula, one from the Materials Project in space group Fm-3m, lies 22 meV per atom below the crystal."]}, "run_times": {"this_property": ["r²SCAN single point with electric field gradients (8 atoms, 2,700 k-points): 2.4 min on 4 vCPUs (Intel Xeon).", "r²SCAN single point with electric field gradients on a coarser k-mesh as a check (8 atoms, 1,260 k-points): 62 s on 4 vCPUs (Intel Xeon).", "r²SCAN single point (8 atoms, 600 k-points): 50 s on 4 vCPUs (Intel Xeon).", "Together these used 17 vCPU-minutes."]}}